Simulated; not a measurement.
{"formula": "TiBrCl3", "space_group": "Pmn2_1", "property": "effective masses", "method": {"name": "r²SCAN+rVV10 without spin–orbit coupling or phonons, as the bare bands' conductivity masses, averaged over each edge's carriers at 300 K", "program": "The DFT code and BoltzTraP2 26.3.1", "known_error": "We have no test on crystals of molecules or on bands as narrow as its electrons', whose masses depend strongly on the functional, and whose real carriers often hop as small polarons."}, "notes": ["A carrier's mass is the harmonic mean over directions.", "The distance to the next band is the least at one k-point, among the states within 0.1 eV of the edge.", "Coordinates of k are in the reciprocal axes of the conventional cell.", "The remaining notes are on the crystal's structure and ground state.", "In a crystal of molecules, the gap in r²SCAN+rVV10 was typically 35 to 45% narrower than by G₀W₀ in our tests."], "structure": {"cell": {"a": 7.539, "b": 6.55, "c": 6.135}, "sites": [["Ti", "2a", 0, 0.1795, 0], ["Br", "2a", 0, 0.8445, 0.1208], ["Cl", "2a", 0, 0.1833, 0.6455], ["Cl", "4b", 0.2367, 0.3328, 0.1196]], "relaxed_in": "r²SCAN+rVV10", "starting_structure": "a calculated one from the Alexandria database"}, "values": {"electron_mass_mₑ": 17, "electron_masses_by_direction_mₑ": {"along c": 9.3, "along a": 26, "along b": 32}, "electron_density_of_states_mass_mₑ": 18, "effective_density_of_conduction_states_at_300_K_per_cm3": 1.9e+21, "conduction_bottom_at": "zone-boundary point k = (0.5, 0.5, 0.5)", "distance_to_the_next_conduction_band_eV": 0.0, "hole_mass_mₑ": 2.3, "hole_masses_by_direction_mₑ": {"along a": 1.6, "along b": 2.1, "along c": 5.1}, "hole_density_of_states_mass_mₑ": 2.3, "effective_density_of_valence_states_at_300_K_per_cm3": 8.9e+19, "valence_top_at": "zone-boundary point k = (0, 0.5, 0)", "distance_to_the_next_valence_band_eV": 0.16}, "ground_state": {"method": "r²SCAN+rVV10", "program": "dft", "energy_above_hull_meV_per_atom": 13, "magnetic_order": "none"}, "notes_on_the_results": {"notes": ["Two bands meet at the conduction bottom, to within 5 meV."]}, "run_times": {"this_property": ["r²SCAN+rVV10 single point with band energies, 5 runs (10 atoms, 36 k-points): from 9 s (bands at 55 k-points) to 25 s (bands at 320 k-points) on 16 vCPUs (Intel Xeon), summing to 83 s.", "BoltzTraP2, band interpolation and Boltzmann transport (10 atoms, 8 bands, 323 irreducible k-points): 5 s on 4 vCPUs (Intel Xeon).", "Together these used 22 vCPU-minutes."]}}